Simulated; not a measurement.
{"formula": "Ba2Au3Sn", "space_group": "Imm2", "property": "plasma frequency and Fermi velocity", "method": {"name": "r²SCAN", "program": "The DFT code and BoltzTraP2 26.3.1", "known_error": "In our tests on 28 metals, its plasma frequencies missed the measured ones by 13% in the median and were mostly too high, most of all in the magnets Fe and FeSn, at 1.7 and 2.6 times the measured."}, "notes": ["BoltzTraP2 interpolated the bands from 1331 irreducible k-points. The sums over the Fermi surface are at 300 K, without spin–orbit coupling. The plasma frequency is Drude's, unscreened. All electrons are taken to have one mean free path λ, which isn't calculated. Correlations that make electrons heavier are left out."], "values": {"plasma_frequency_eV": 2.79, "rms_fermi_velocity_1e5_m_per_s": 4.35, "resistivity_times_mean_free_path_1e-16_ohm_m2": 29.9, "lowest_plasma_frequency_eV": 2.28, "highest_plasma_frequency_eV": 3.47, "resistivity_times_mean_free_path_along_best_axis_1e-16_ohm_m2": 19.2, "resistivity_times_mean_free_path_along_worst_axis_1e-16_ohm_m2": 42.7}, "structure": {"cell": {"a": 4.722, "b": 4.663, "c": 16.603}, "sites": [["Ba", "2a", 0, 0, 0], ["Ba", "2b", 0, 0.5, 0.2372], ["Au", "2a", 0, 0, 0.4075], ["Au", "2a", 0, 0, 0.5751], ["Au", "2b", 0, 0.5, 0.6666], ["Sn", "2b", 0, 0.5, 0.8338]], "relaxed_in": "r²SCAN", "starting_structure": "a calculated one from the Alexandria database"}, "ground_state": {"method": "r²SCAN", "program": "dft", "energy_above_hull_meV_per_atom": 53, "magnetic_order": "none"}, "notes_on_the_results": {"notes": ["The plasma frequency is 3.47 eV along b, 2.47 along c and 2.28 along a, with a root mean square of 2.79. On their own k-mesh, these sums have 0.48 states per eV and atom at the Fermi level.", "The resistivity times λ is 19.2 × 10⁻¹⁶ Ω m² along b, 40.2 along a and 42.7 along c, with a harmonic mean of 29.9.", "The remaining notes are on the crystal's structure and ground state.", "Another structure of this formula, one from Alexandria in space group Pmm2, lies 12 meV per atom below the crystal."]}, "run_times": {"this_property": ["r²SCAN single point with band energies (6 atoms, 243 k-points, bands at 73 k-points): 27 s on 4 vCPUs (AMD EPYC).", "r²SCAN single point with band energies, 6 runs (6 atoms, 243 k-points): from 11 s (bands at 192 k-points) to 32 s (bands at 1,331 k-points) on 16 vCPUs, summing to 2.0 min.", "BoltzTraP2, band interpolation and Boltzmann transport, 4 runs (6 atoms, 5 bands): from 3 s (73 irreducible k-points) to 10 s (1,331 irreducible k-points) on 4 vCPUs (Intel Xeon), summing to 24 s.", "Together these used 35 vCPU-minutes."]}}